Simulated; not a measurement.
{"formula": "Tl2(SeH)Cl", "space_group": "P2_1/m", "property": "spin–orbit splittings at the band edges", "method": {"name": "r²SCAN with spin–orbit coupling", "program": "dft", "known_error": "In our tests on 11 semiconductors with no atom heavier than tellurium, r²SCAN's split-off energies were typically 5% under the measured ones (in Carrier and Wei, arXiv:cond-mat/0403409), while its gaps are usually too narrow, and its spin splittings have had only one test against measurement (Sakano et al., arXiv:1205.3005)."}, "notes": ["The bands, and so the gap, were made self-consistent with spin–orbit coupling, with no atom moved.", "The crystal has an inversion, which with time reversal keeps every level twofold, so no band's spins are split.", "Coordinates of k are in the reciprocal axes of the conventional cell.", "The remaining notes are on the crystal's structure and ground state.", "Without spin–orbit coupling, the gap in r²SCAN+rVV10 of a halide of Tl or Pb is typically about 10% too narrow.", "With spin–orbit coupling a gap in r²SCAN+rVV10 is usually too narrow, so it needn't be nearer the real one than the gap without."], "caution": "The crystal's structure or ground state is in some doubt; see the notes after the results.", "values": {"r²SCAN_gap_without_the_coupling_eV": 1.68, "r²SCAN_gap_with_the_coupling_eV": 1.47, "valence_top_at": "near k = (0.5, 0.42, −0.5)", "conduction_bottom_at": "near k = (0.25, 0, −0.33)", "valence_spin_splitting_meV": 0, "valence_spin_splitting_coefficient_α_eV_Å": 0, "conduction_spin_splitting_meV": 0, "conduction_spin_splitting_coefficient_α_eV_Å": 0}, "structure": {"cell": {"a": 6.761, "b": 4.901, "c": 8.496, "beta": 113.43}, "sites": [["Tl", "2e", 0.1316, 0.25, 0.4352], ["Tl", "2e", 0.6888, 0.25, 0.9101], ["H", "2e", 0.6131, 0.25, 0.2036], ["Se", "2e", 0.5574, 0.25, 0.3547], ["Cl", "2e", 0.0729, 0.25, 0.8306]], "relaxed_in": "r²SCAN+rVV10", "starting_structure": "a calculated one from the Alexandria database"}, "ground_state": {"method": "r²SCAN+rVV10", "program": "dft", "energy_above_hull_meV_per_atom": 36, "magnetic_order": "none"}, "notes_on_the_results": {"notes": ["Without the coupling, neither edge is a threefold level that lies clear of the other bands, so no split-off energy is given.", "The remaining notes are on the crystal's structure and ground state.", "The crystal's relaxation moved far from the starting structure."]}, "run_times": {"this_property": ["r²SCAN single point, 2 runs (10 atoms): 7 s (36 k-points) and 15 s (168 k-points) on 4 vCPUs (Intel Xeon).", "r²SCAN single point with band energies (10 atoms, 36 k-points, bands at 102 k-points): 13 s on 16 vCPUs (Intel Xeon).", "r²SCAN single point with band energies, 3 runs (10 atoms, 36 k-points): from 7 s (bands at 27 k-points) to 12 s (bands at 48 k-points) on 4 vCPUs (Intel Xeon), summing to 26 s.", "r²SCAN+SOC single point with band energies (10 atoms, 36 k-points, with a search for the band edges over many further k-points): 14 s on 16 vCPUs (Intel Xeon).", "Together these used 10 vCPU-minutes."]}}